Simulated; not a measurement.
{"what": "Modifying a surface, as before an etch: added HF, on fluorinated rutile GeO₂(110), with 5.6 terminal F and 5.6 bridging F per nm²", "coverage": "8 HF molecules in the cell, which is 7.5 per nm², or 4/3 for each (1×1) cell of the unreconstructed face", "series": "The coverage changes, through 1, 2, 4, 6 and 8 in the cell.", "method": "Plane-wave PAW DFT in our DFT code, with a smooth cutoff centred on 570 eV, a Γ-centred 2×2 mesh, a dipole correction, and Gaussian smearing of 0.02 eV, extrapolated to zero. Slabs and gases were relaxed in r²SCAN+rVV10. RPBE, rev-vdW-DF2 and HSE06 are single points on the r²SCAN+rVV10 structures and lattice, and of those only rev-vdW-DF2 has dispersion. The cell keeps the untreated lattice, so a modified layer can be strained. Energies have no zero-point, thermal or spin–orbit terms, and none is a barrier. Each slab's energy had a search for lower electronic states, spin-polarised ones included (a lighter one in HSE06). Each gas is the lowest of a few shapes, in each functional's own lowest spin, which needn't be the measured ground state.", "starting_surface": "F₂₄Ge₄₈O₈₄, over 107.1 Å². The slab was cut from the bulk crystal, with 4 trilayers, of which the lowest 2 are held. Some of the top layer's O were each exchanged for two F, at places that were sought with the learned potential PET-MAD and ranked in r²SCAN+rVV10. Its back has the same ending, which is held too. Binding on this face changes with the number of layers. On the bare slab, split water is bound about 0.1 eV (7%) more weakly than with five or six.", "search": "Basin hopping with short anneals, on the learned potentials PET-MAD-XS and PET-MAD-S (1.6), which have no spin, tried 15,361 structures, with the added atoms on the surface, in its bonds and beneath it. From the lowest, 200 more were tried on another learned potential. The lowest structures at a lower coverage (repeated at other sites) and at a neighbouring coverage (after a further search) were also tried here, first on a learned potential. The surface's own atoms could move, but none was added or lost. A structure didn't count if a molecule had come off (but for a hydride that hydrogen bonds hold), if two like added atoms had bonded, if one lay among the held atoms, or if it stood over 6 Å above the starting top. DFT calculated 24 of them and relaxed 18, with PET-MAD-S choosing the optimiser's steps. The lowest in this cell needn't be the real surface's form, nor one that it can reach.", "known_errors": "This surface's values haven't been checked against measurements. On elemental metals, r²SCAN+rVV10 overbound 14 measured adatoms by a mean 12% of their bonds (0.41 eV), and RPBE erred by 5%. Against nine measured enthalpies of reactions among main-group gases, the bare electronic energies were off by a mean 2% (0.16 eV) in r²SCAN+rVV10, 8% in RPBE, 5% in rev-vdW-DF2 and 2% in HSE06. Against four of tungsten's fluorides, which also lack spin–orbit coupling, r²SCAN+rVV10 overbound by a mean 7% (0.9 eV). Removal energies haven't been checked against measurements, and aren't etch rates. They can jump by several eV between coverages, with how well the hole heals. Of about 1,600 whose remaining atoms another calculation also reached, a fifth were over 10% lower with the rest in its lowest known form. RPBE's removal energies can be far below the others'. In one test each on Si, TiN and HfO₂, relaxing the slabs in RPBE at its own volume raised them by 1, 5 and 19% (up to 0.65 eV), which closed under a fifth of that difference. A second search, twice as hard and from another seed, ended over 0.05 eV a cell above or below the first in 3 of 78 plain overlayers, and in 33 of 76 rebuilt layers. Those 33 differed by a median 3% of the mean reaction energy (0.04 eV), and four by over 10%. On the same structures and one k-point, VASP differed from our DFT code by a mean 0.7% in both 173 reaction energies (0.01 eV) and 100 removal energies (0.03 eV). Lower structures can still have been missed. A rebuilt layer's shift of levels depends on the structure that its search ended in, which all the methods share. In 76 such layers a second search moved it by a mean 22% (0.24 eV) in r²SCAN+rVV10, and by up to 2 eV, with a change of sign. It moved 78 plain overlayers' shifts by a mean 4%, and seven of those by 0.05 to 0.5 eV.", "lowest_structure_in_r²SCAN+rVV10": "Back bonds broken in the cell: 14 (4 of them to the starting surface's bridging OH, NHₓ or F). Added atoms that lie beneath a neighbour, other than H on N, O or a halogen: 0. Atoms other than H, N, O, S and halogens that lie over 1.2 Å from the starting places that they best match: 2 Ge (up to 4.6 Å; 2 lifted by over 1.5 Å, and at most 3.4). Still whole: 0 of the 8 HF. Formed, and still on the surface: 2 H₂O (2 bonded to an atom of the surface).", "reaction_energies_eV (negative is downhill)": [{"reaction": "HF(g) → HF(surface, split or whole)", "mean_from_the_starting_surface": {"r²SCAN+rVV10": -0.77, "RPBE": -0.35, "rev-vdW-DF2": -0.61, "HSE06": -0.57}, "methods_on_its_sign": "they agree", "mean_from_6_to_8_in_the_cell": {"r²SCAN+rVV10": -0.58, "RPBE": -0.08, "rev-vdW-DF2": -0.35, "HSE06": -0.34}}], "taking_off_an_atom": {"about": "The energy to take one atom of the surface into the gas, alone or with ligands from within 5 Å. PET-MAD-S ranked up to 12 unlike atoms that have enough within that reach, mostly with only their own and the nearest others, and DFT relaxed what the easiest of those left behind. That had no further search, so each value is an upper bound on its reaction's energy in this cell. A lone atom was taken from a modified site. Bonds and moves are net changes, since a like atom can drop into the hole. Only these products were tried.", "from_this_surface": [{"leaves_as": "GeF₄(g)", "its_unpaired_electrons_in_r²SCAN+rVV10": 0, "energy_eV": {"r²SCAN+rVV10": 0.88, "RPBE": -0.56, "rev-vdW-DF2": 0.46, "HSE06": 0.11}, "methods_on_the_sign": "they disagree, though the two with dispersion agree", "bonds_cut": {"Ge–O": 1, "Ge–F": 2}, "net_bonds_gained_by_the_rest": {"Ge–O": 1}, "its_ligands": "It had 4 of its 4 ligands already.", "atoms_tried": 2, "largest_move_of_the_rest_Å": 2.56}, {"leaves_as": "H₂O(g)", "its_unpaired_electrons_in_r²SCAN+rVV10": 0, "energy_eV": {"r²SCAN+rVV10": 1.81, "RPBE": 0.69, "rev-vdW-DF2": 1.48, "HSE06": 1.37}, "methods_on_the_sign": "they agree", "bonds_cut": {"Ge–O": 1}, "its_ligands": "It had 2 of its 2 ligands already.", "atoms_tried": 2, "largest_move_of_the_rest_Å": 1.62}]}, "the_modified_layer": {"about": "All in r²SCAN+rVV10, as means over each group. For the surface's own atoms, two numbers are the values before and after the modification. Bonds are judged by distance. A back bond joins two of the starting surface's atoms, other than H and terminal groups, and counts as broken once it's 25% longer or another atom has gone into it. ICOHP (more negative for a stronger covalent bond, and not a bond energy) and the bond order ICOBI come from our DFT code's own, still provisional projection, and compare only between bonds of the same elements. Bader's charges are left out where their basins are in doubt. Löwdin's depend on the projection, and show only trends.", "added_atoms": [{"atoms": "6 F, bonded to 1 Ge", "height_over_those_Å": 0.51, "Bader_charge_e": -0.7, "Löwdin_charge_e": -0.47, "F–Ge": {"length_Å": 1.714, "range_Å": [1.7, 1.75], "ICOHP_eV": -7.74, "ICOBI": 0.66}}, {"atoms": "2 F, bonded to 2 Ge", "height_over_those_Å": -0.06, "Bader_charge_e": -0.74, "Löwdin_charge_e": -0.43, "F–Ge": {"length_Å": 1.931, "ICOHP_eV": -4.32, "ICOBI": 0.35}}, {"atoms": "8 H, bonded to 1 O", "height_over_those_Å": 0.09, "Bader_charge_e": 0.67, "Löwdin_charge_e": 0.43, "H–O": {"length_Å": 0.984, "ICOHP_eV": -9.08, "ICOBI": 0.72}}], "lowest_and_highest_added_atom_over_the_starting_top_Å": [-2.74, 2.53], "mean_distance_to_the_nearest_like_added_atom_Å": {"H": 2.02, "F": 3.0}, "the_surface's_atoms": [{"atoms": "4 Ge, bonded to 1 F of the added atoms", "rise_Å": -0.13, "Bader_charge_e": [2.64, 2.66], "change_of_Löwdin_charge_e": 0.02, "back_bonds_an_atom": {"before": 5.0, "kept": 4.0, "broken": 1.0}, "kept_back_bonds": {"to": "O", "length_Å": [1.922, 1.853], "ICOHP_eV": [-5.27, -6.23], "ICOBI": [0.485, 0.571]}}, {"atoms": "2 lifted Ge, bonded to 3 F of the added atoms", "rise_Å": 3.44, "Bader_charge_e": [2.65, 2.75], "change_of_Löwdin_charge_e": 0.23, "back_bonds_an_atom": {"before": 6.0, "kept": 1.0, "broken": 5.0}, "kept_back_bonds": {"to": "O", "length_Å": [1.863, 1.912], "ICOHP_eV": [-6.38, -5.13], "ICOBI": [0.589, 0.487]}}, {"atoms": "4 O, bonded to 1 H of the added atoms", "rise_Å": 0.06, "Bader_charge_e": [-1.3, -1.27], "change_of_Löwdin_charge_e": 0.07, "back_bonds_an_atom": {"before": 3.0, "kept": 2.0, "broken": 1.0}, "kept_back_bonds": {"to": "Ge", "length_Å": [1.894, 1.899], "ICOHP_eV": [-5.6, -5.52], "ICOBI": [0.506, 0.505]}}, {"atoms": "2 lifted O, bonded to 2 H of the added atoms", "rise_Å": 3.12, "Bader_charge_e": [-1.29, -1.21], "change_of_Löwdin_charge_e": 0.16, "back_bonds_an_atom": {"before": 3.0, "kept": 1.0, "broken": 2.0}, "kept_back_bonds": {"to": "Ge", "length_Å": [1.863, 1.912], "ICOHP_eV": [-6.38, -5.13], "ICOBI": [0.589, 0.487]}}], "broken_back_bonds_in_the_cell": 14}, "levels_eV": {"about": "The edges are the highest filled and lowest empty levels on the mesh, from the vacuum over the top face. The whole slab's are often states of its untreated back, so the upper half's take only levels with a third or more of their weight above about the starting slab's middle, and can jump by 1 eV or more as a level crosses that share. They are a thin slab's, which may be surface states, and aren't the bulk's ionisation energy or electron affinity.", "edges": {"r²SCAN+rVV10": {"before": {"whole_slab": [-9.72, -6.94], "upper_half": [-9.72, -6.94]}, "after": {"whole_slab": [-9.2, -6.38], "upper_half": [-9.2, -6.38]}}, "HSE06": {"before": {"whole_slab": [-10.74, -6.68], "upper_half": [-10.74, -6.68]}, "after": {"whole_slab": [-10.19, -6.11], "upper_half": [-10.19, -6.11]}}}, "rise_of_the_vacuum_level_over_the_held_atoms'_potential": {"r²SCAN+rVV10": -0.54, "RPBE": -0.52, "rev-vdW-DF2": -0.53, "HSE06": -0.55}}, "other_structures": {"others_that_r²SCAN+rVV10_relaxed_to_within_0.01_to_0.2_eV_a_cell": 6, "some_with_other_sites_or_bonds (which needn't be the next lowest)": [{"r²SCAN+rVV10_energy_above_this_one_eV_a_cell": 0.0, "added_atoms": "5 H bonded to 1 O; 3 F bonded to 1 Ge; 3 F bonded to 1 H; 3 H bonded to 1 F; 1 F bonded to 1 Ge, with at least one of those over 0.6 Å above it; 1 F bonded to 2 Ge. Broken bonds of the surface's own: 8."}, {"r²SCAN+rVV10_energy_above_this_one_eV_a_cell": 2.54, "added_atoms": "8 F bonded to 1 H; 8 H bonded to 1 F. Broken bonds of the surface's own: 0."}]}, "structure": {"about": "Relaxed in r²SCAN+rVV10, in Cartesian Å, and without its 84 deepest atoms.", "cell": [[10.619, 0.0, 0.0], [3.333, 10.083, 0.0], [0.0, 0.0, 32.0]], "added": ["F 2.84 5.68 17.52", "F 6.48 0.64 17.52", "F 7.57 9.20 17.52", "F 11.22 4.16 17.51", "F 11.39 6.32 15.99", "F 4.41 1.28 15.99", "H 10.67 8.58 15.92", "H 3.69 3.54 15.92", "H 2.41 2.65 15.76", "H 9.38 7.69 15.76", "H 4.37 1.30 14.18", "H 11.35 6.34 14.18", "F 2.41 4.04 13.08", "F 9.38 9.08 13.08", "H 3.98 2.78 12.26", "H 10.95 7.82 12.26"], "others": ["Ge 8.68 9.98 16.50", "Ge 1.71 4.94 16.50", "O 9.77 8.43 16.28", "O 2.80 3.39 16.28", "F 8.86 2.44 15.00", "F 5.22 7.49 15.00", "F 2.93 5.61 14.97", "F 6.57 0.57 14.97", "F 7.70 9.09 14.96", "F 11.34 4.05 14.96", "F 9.10 6.56 14.48", "F 2.12 1.52 14.48", "F 4.87 3.51 14.47", "F 11.85 8.55 14.47", "F 7.00 5.05 14.31", "F 0.02 0.01 14.31", "O 4.66 0.94 13.31", "O 11.63 5.98 13.30", "Ge 8.83 2.50 13.27", "Ge 5.19 7.55 13.27", "O 6.94 2.65 13.23", "O 3.30 7.69 13.23", "O 9.28 4.34 13.22", "O 5.64 9.38 13.22", "Ge 6.55 0.86 13.16", "Ge 2.90 5.90 13.16", "Ge 5.82 4.18 13.14", "Ge 12.80 9.22 13.14", "Ge 11.09 4.16 13.13", "Ge 7.45 9.20 13.13", "O 4.73 5.71 13.13", "O 8.37 0.67 13.13", "O 10.71 2.37 13.12", "O 7.07 7.41 13.12", "Ge 1.28 0.90 13.03", "Ge 8.26 5.94 13.03", "O 7.00 5.00 11.95", "O 3.36 10.05 11.95", "O 4.70 3.34 11.90", "O 11.68 8.38 11.90", "O 2.38 1.66 11.88", "O 9.35 6.70 11.88", "O 8.79 2.53 11.31", "O 5.15 7.57 11.31", "O 6.45 0.84 11.31", "O 2.81 5.88 11.31", "O 11.14 4.23 11.29", "O 7.50 9.27 11.29", "Ge 7.65 1.69 10.10", "Ge 4.01 6.73 10.10", "Ge 9.95 3.35 10.08", "Ge 6.31 8.39 10.08", "Ge 2.33 1.67 10.07", "Ge 9.30 6.71 10.07", "O 5.11 5.18 10.06", "O 8.75 0.14 10.06", "Ge 8.65 10.08 10.05", "Ge 1.67 5.04 10.05", "O 11.06 1.82 10.04", "O 7.41 6.86 10.04", "O 9.77 8.55 10.03", "O 2.79 3.51 10.03", "O 6.53 3.21 10.03", "O 2.88 8.26 10.03", "Ge 6.98 5.04 10.02", "Ge 3.34 10.08 10.02", "O 8.85 4.88 10.01", "O 5.20 9.92 10.01", "O 4.22 1.54 10.01", "O 11.19 6.58 10.01", "Ge 4.66 3.35 9.98", "Ge 11.63 8.40 9.98"]}, "run_times": ["r²SCAN+rVV10 relaxation of the starting surface in our DFT code, with other functionals' single points (156 atoms): 746 s on 16 vCPUs (AMD EPYC).", "r²SCAN+rVV10 relaxations of a gas in our DFT code, with other functionals' single points, 3 runs (2 to 5 atoms): 71 to 1,851 s each on 8 vCPUs (AMD EPYC).", "relaxations with the treatment undone, on the learned potential PET-MAD-S (1.6): 51 s on 16 vCPUs (AMD EPYC 9755).", "HSE06 single points in our DFT code, from r²SCAN+rVV10's states, 2 runs (156 to 172 atoms): 59 to 121 s each on one H100.", "basin hopping on the learned potentials PET-MAD-XS and PET-MAD-S (1.6), 4 runs (172 atoms): 6,176 to 10,977 s each on 16 vCPUs (AMD EPYC).", "random changes to structures, with no calculation: 12 s on 4 vCPUs (AMD EPYC).", "relaxations with a learned potential, and not DFT, 4 runs (172 atoms): 2 to 65 s each on one shared H100.", "r²SCAN+rVV10 relaxations of a coverage's candidates in our DFT code, with other functionals' single points, 2 runs (172 atoms): 3,223 to 12,412 s each on 16 vCPUs (AMD EPYC 9755, Intel Xeon).", "r²SCAN+rVV10 relaxations of the surfaces that products leave behind, in our DFT code, with other functionals' single points (167 atoms): 1,176 s on 16 vCPUs (AMD EPYC)."]}